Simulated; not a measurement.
{"formula": "BaSr2InO", "space_group": "P4/mmm", "property": "Bader charges", "method": {"name": "r²SCAN+rVV10, with Bader's analysis of the density", "program": "our DFT code", "known_error": "In our tests on over 100 crystals, our DFT code's and VASP's mean charges of an element differed by 0.01 e in the median, and by about 0.3 e at most, in perchlorates, where our DFT code's match a calculation with all the electrons."}, "notes": ["A Bader charge is not an oxidation state: in a salt it's usually smaller, and in an alloy it also counts how the atoms share the space.", "Our own script averages the atoms' charges, and gives any maximum of the density on a bond between two like atoms of a non-metal or metalloid to those atoms.", "Electrons between the atoms, as in an electride, count as an atom's unless the density has a maximum there."], "caution": "The crystal's structure or ground state is in some doubt; see the notes after the results.", "values": {"mean_charges_e": {"Ba": 1.1, "Sr": 1.3, "In": -2.16, "O": -1.54}, "mean_basin_volumes_Å3": {"Ba": 29.1, "Sr": 21.8, "In": 57.3, "O": 17.2}}, "structure": {"cell": {"a": 5.172, "c": 5.506}, "sites": [["Ba", "1a", 0, 0, 0], ["Sr", "2e", 0, 0.5, 0.5], ["In", "1c", 0.5, 0.5, 0], ["O", "1b", 0, 0, 0.5]], "relaxed_in": "r²SCAN+rVV10", "starting_structure": "a calculated one from the Alexandria database"}, "ground_state": {"method": "r²SCAN+rVV10", "program": "our DFT code", "energy_above_hull_meV_per_atom": 29, "magnetic_order": "antiferromagnetic"}, "repeats": [{"of": "Bader's analysis", "report": ["The program critic2 divided VASP's r²SCAN+rVV10 density of our DFT code's structure among the atoms by Bader's method.", "Bader charges, in e, as each element's mean: Ba +1.09, Sr +1.29, In −2.14 and O −1.54."]}], "notes_on_the_results": {"notes": ["The remaining notes are on the crystal's structure and ground state.", "DFT often gives a metal weak moments that the real one lacks, so this one's may not be real.", "In its magnetic order, a distortion strains the crystal by up to 0.8%, which is averaged out in the structure that is given."]}, "run_times": {"this_property": ["Our DFT code, r²SCAN+rVV10 single point with Bader charges (20 atoms, 216 k-points, spin-polarised): 5.2 min on 16 vCPUs (AMD EPYC)."]}}